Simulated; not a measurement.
{"formula": "YFe2AsN", "space_group": "Cmcm", "property": "orbital make-up of the electronic states", "method": {"name": "r²SCAN, with Löwdin's projections of the states", "program": "our DFT code", "known_error": "In our tests on 61 crystals, our DFT code and VASP agreed within 0.05 eV on a centre and 1 point on a share nine times in ten, but another choice of orbitals often changes a share by 10 to 60% of itself, and typically moves a centre by 0.1 eV, or by 0.3 for an early metal's d and 0.7 for a metal's p."}, "notes": ["Our DFT code projects the states on free atoms' orbitals, made orthogonal by Löwdin's method, and our own script averages over energy, so counts and shares are approximate.", "A shell's centre is the mean energy of the middle 80% of its filled states, over all its element's atoms, and its marks are the means around their 10% and 90% points. Its count includes its share of the bonds, so a formally empty shell has one too.", "What a shell has below the lowest energy that is counted, as in the 2s bands of N, O and F, is left out, so its count can be short.", "Energies are from the Fermi level, and states are counted down to −12 eV, or −17 for As 4s. A shell may have gaps between its marks, so its centre is a mean and needn't be a level. Weight in a distant band can pull a mark far out, and the centre too.", "Densities of states are of both spins, and are converged to about 5%, except beside narrow peaks and in dips. Those at the Fermi level are averaged over about 0.1 eV, so beside a steep edge they take in its tail.", "The rest of the states lies in shells that aren't named, such as most elements' outer s, or in no orbital, as between the atoms. Most metals' empty p shells aren't projected on, so their neighbours' counts and shares take in part of that weight.", "The d shell of Y is wide enough to take in part of the neighbours' states, so its weight in the filled states and at the Fermi level can be too high.", "The remaining notes are on the crystal's structure and ground state.", "r²SCAN can give a metal moments that are too large, or that the real one lacks, and can choose the wrong order."], "values": {"filled_shells": {"Y 4d": {"electrons_per_atom": 1.8, "centre_eV": -3.65, "lower_mark_eV": -6.4, "upper_mark_eV": -1.0}, "Fe 3d": {"electrons_per_atom": 6.7, "centre_eV": -3.25, "lower_mark_eV": -5.7, "upper_mark_eV": -1.1}, "As 4s": {"electrons_per_atom": 1.5, "centre_eV": -12.94, "lower_mark_eV": -13.6, "upper_mark_eV": -9.6}, "As 4p": {"electrons_per_atom": 3.9, "centre_eV": -5.08, "lower_mark_eV": -7.0, "upper_mark_eV": -2.0}, "N 2p": {"electrons_per_atom": 4.3, "centre_eV": -4.87, "lower_mark_eV": -6.4, "upper_mark_eV": -2.2}}, "states_at_the_fermi_level_per_eV_per_atom": 0.27, "mean_states_per_eV_per_atom_in_ranges_from_the_fermi_level": {"−1.5 to 0 eV": 0.37, "−0.3 to 0 eV": 0.38, "0 to 0.3 eV": 0.49, "0 to 1.5 eV": 0.84}, "shares_at_the_fermi_level_percent": {"Fe 3d": 71, "Y 4d": 15, "N 2p": 5, "As 4p": 4, "As 4s": 1, "the rest": 4}, "states_at_the_fermi_level_per_eV_per_atom_of_its_element": {"Y 4d": 0.2, "Fe 3d": 0.47, "As 4s": 0.01, "As 4p": 0.056, "N 2p": 0.066}}, "structure": {"cell": {"a": 3.539, "b": 11.036, "c": 7.206}, "sites": [["Y", "4c", 0, 0.4657, 0.25], ["Fe", "8f", 0, 0.168, 0.044], ["As", "4c", 0, 0.7349, 0.25], ["N", "4a", 0, 0, 0]], "relaxed_in": "r²SCAN", "starting_structure": "a calculated one, made by putting other elements into a structure from the Materials Project or the Crystallography Open Database and relaxing it with the learned potential PET-OMat"}, "ground_state": {"method": "r²SCAN", "program": "our DFT code", "energy_above_hull_meV_per_atom": 27, "magnetic_order": "antiferromagnetic"}, "notes_on_the_results": {"notes": ["Within 1.5 eV of the Fermi level the density of states, per eV and atom and averaged over about 0.1 eV, is highest (1.11) at +0.95 eV. Within 1.5 eV of the Fermi level it is lowest (0.035) at −0.65 eV."]}, "run_times": {"this_property": ["Our DFT code, r²SCAN single point with density of states (20 atoms, 200 k-points, 1,026-point k-mesh for the density of states, spin-polarised): 1.9 min on 16 vCPUs (AMD EPYC)."]}}